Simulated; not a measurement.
{"formula": "La2Fe2O5S2", "space_group": "C2/m", "property": "Bader charges", "method": {"name": "r²SCAN, with Bader's analysis of the density", "program": "our DFT code", "known_error": "In our tests on over 100 crystals, our DFT code's and VASP's mean charges of an element differed by 0.01 e in the median, and by about 0.3 e at most, in perchlorates, where our DFT code's match a calculation with all the electrons."}, "notes": ["Sites are numbered by element in the order of the structure's list, and are given only where an element's atoms differ by 0.05 e or more.", "A Bader charge is not an oxidation state: in a salt it's usually smaller, and in an alloy it also counts how the atoms share the space.", "Our own script averages the atoms' charges, and gives any maximum of the density on a bond between two like atoms of a non-metal or metalloid to those atoms.", "The remaining notes are on the crystal's structure and ground state.", "r²SCAN can choose the wrong magnetic order, or give one to a crystal that really has none."], "caution": "The crystal's structure or ground state is in some doubt; see the notes after the results.", "structure": {"cell": {"a": 5.545, "b": 5.571, "c": 12.201, "beta": 94.72}, "sites": [["La", "4i", 0.4374, 0, 0.6955], ["Fe", "4i", 0.0287, 0, 0.1442], ["O", "2a", 0, 0, 0], ["O", "8j", 0.2129, 0.2523, 0.8013], ["S", "4i", 0.0797, 0, 0.4257]], "relaxed_in": "r²SCAN", "starting_structure": "a calculated one from the Alexandria database"}, "values": {"mean_charges_e": {"La": 2.05, "Fe": 1.77, "O": -1.24, "S": -0.73}, "charges_of_unlike_sites_e": {"O1": -1.03, "O2": -1.29}, "mean_basin_volumes_Å3": {"La": 18.9, "Fe": 9.4, "O": 15.2, "S": 25.2}}, "ground_state": {"method": "r²SCAN", "program": "our DFT code", "energy_above_hull_meV_per_atom": 166, "magnetic_order": "antiferromagnetic"}, "notes_on_the_results": {"notes": ["The basins leave out 3% of the cell, where the density is under 0.001 electrons per bohr³.", "The remaining notes are on the crystal's structure and ground state.", "Without a U, the gap in r²SCAN of a compound with moments on an open d shell can be several times too narrow."]}, "run_times": {"this_property": ["Our DFT code, r²SCAN single point with Bader charges (22 atoms, 120 k-points, spin-polarised): 61 s on 16 vCPUs (AMD EPYC)."]}}